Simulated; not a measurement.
{"formula": "SrSnB2S6", "space_group": "R-3", "property": "Mössbauer parameters", "of": {"nucleus": "119Sn"}, "method": {"name": "r²SCAN", "program": "dft", "known_error": "In our tests its isomer shifts missed 27 measured ones by 0.12 mm/s on average, and its splittings were typically a quarter off, and too large for tin(II)."}, "notes": ["The parameters are for atoms at rest. Velocities are for the γ ray of 23.87 keV. The splitting has the sign of eQVzz, for the excited level's tabulated quadrupole moment Q of −132 mb (Stone, IAEA, INDC(NDS)-0833, 2021).", "The isomer shift is against CaSnO₃ or SnO₂, from the density at the nucleus by a straight line that is fitted to the measured shifts of 27 sites. How well it ranks similar crystals hasn't been tested.", "Spin–orbit coupling is left out, which can move the gradients at and beside Sn. In our tests it moved some heavy elements' by next to nothing, and Bi's in Bi₂Se₃ by over half.", "The remaining notes are on the crystal's structure and ground state.", "The gap in r²SCAN is typically 20 to 30% too narrow, by our tests."], "values": {"sites": {"Sn": {"isomer_shift_mm_per_s": 1.28, "quadrupole_splitting_mm_per_s": -0.01, "Vzz_1e21_V_per_m2": 0.074, "asymmetry": 0, "Vzz_axis": "along c"}}}, "structure": {"cell": {"a": 6.119, "c": 20.93}, "sites": [["Sr", "3a", 0, 0, 0], ["Sn", "3b", 0, 0, 0.5], ["B", "6c", 0, 0, 0.2339], ["S", "18f", 0.019, 0.3045, 0.2393]], "relaxed_in": "r²SCAN", "starting_structure": "a calculated one from the Open Quantum Materials Database"}, "ground_state": {"method": "r²SCAN", "program": "dft", "energy_above_hull_meV_per_atom": 85, "magnetic_order": "none"}, "notes_on_the_results": {"notes": ["By Löwdin's projections, Sn's valence shell holds 1.21 s and 1.93 p electrons, of which the p orbital along the axis of Vzz holds 0.65 electrons, and the two across it 0.64 each on average. These counts move charge from anions to cations, so they compare only between sites with like neighbours, and to about 0.03 electron. In our tests an imbalance of under 0.2 electron followed the gradient poorly. In a few test crystals an s electron was worth about +3.6 mm/s of shift, and a p electron −0.4."]}, "run_times": {"this_property": ["r²SCAN single point with electric field gradients (10 atoms, 196 k-points): 12 s on 4 vCPUs (AMD EPYC).", "r²SCAN single point (10 atoms, 196 k-points): 17 s on 4 vCPUs (AMD EPYC).", "Together these used 1.9 vCPU-minutes."]}}